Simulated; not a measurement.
{"formula": "Er5Ni2Te2", "space_group": "Cmcm", "property": "optical response and colour of a metal", "method": {"name": "r²SCAN", "program": "our DFT code", "known_error": "In our tests on 21 metals, its reflectance near 633 nm missed the measured one by 4 percentage points in the median, but by 19 to 28 in copper, TiN and AuAl₂, and in an earlier test by 38 in VN."}, "notes": ["The spectrum is that of independent particles, without local fields or spin–orbit coupling. The free electrons' damping isn't calculated, but taken as 0.1 eV. The transitions between bands are smeared by 0.1 eV, and their lifetimes, which would smooth peaks and dips, are left out.", "A reflectance is a flat surface's at normal incidence, and the colour is that of its mirror reflection in daylight. They and ε are means over polarisations. The film is free-standing and has that mean ε, and the sunlight is AM1.5G. The sphere is far smaller than the wavelength, and a value for a range is a mean over photon energy. The dip is the lowest clear local minimum from 390 to 750 nm, and its place is only rough.", "The 4f electrons of Er are held in the core, so every transition from or to them is missing.", "The lowest plasmon is taken as the first energy at which ε₁ rises through zero with an ε₂ under 2, or under 5 if that zero is sharp. The strongest peak of energy loss can lie far higher. Over 8 eV ε₁ often grazes zero, so the plasmon can be many eV wide, and another zero could have counted. Its energy hasn't been tested against measurement.", "The remaining notes are on the crystal's structure and ground state.", "A real form can lie above another if it is made at high pressure or temperature. DFT can also misrank two forms, as r²SCAN puts rutile above anatase, and hcp Co above bcc.", "Er is calculated as trivalent, with its 4f electrons held in the core, so their moment and levels are left out. Its PAW file is pslibrary's, regenerated with an added f projector that was set by agreement with VASP.", "The ground state's values with spin–orbit coupling are our DFT code's without it, plus the changes that VASP finds in r²SCAN, since our DFT code can't add it with our PAW files that hold 4f electrons in the core."], "caution": "The crystal's structure or ground state is in some doubt; see the notes after the results.", "structure": {"cell": {"a": 3.954, "b": 14.833, "c": 14.776}, "sites": [["Er", "4c", 0, 0.1078, 0.25], ["Er", "8f", 0, 0.2387, 0.631], ["Er", "8f", 0, 0.4617, 0.1266], ["Ni", "4c", 0, 0.3166, 0.25], ["Ni", "4c", 0, 0.9161, 0.25], ["Te", "8f", 0, 0.1175, 0.0399]], "relaxed_in": "r²SCAN", "starting_structure": "a calculated one from the Materials Project"}, "values": {"unscreened_plasma_energy_of_free_electrons_eV": 1.68, "least_unscreened_plasma_energy_over_polarisations_eV": 1.32, "polarisation_of_plasmon_and_onset": "along a", "lowest_plasmon_eV": 14.93, "interband_onset_eV": null, "reflectance_percent": {"450 nm": 37, "550 nm": 41, "633 nm": 41, "650 nm": 43}, "permittivity_at_633_nm": {"ε1": 2.5, "ε2": 12}, "dip_in_reflectance": {"wavelength_nm": 400, "reflectance_percent": 35}, "interband_ε2": {"0.5 eV": 50, "0.75 eV": 26, "1 eV": 23, "1.25 eV": 19, "1.5 eV": 15, "2 eV": 11, "3 eV": 9.1, "5 eV": 9.1}, "colour_CIELAB": {"L*": 70, "a*": -3, "b*": 4, "C*": 5}, "sunlight_absorbed_by_an_opaque_piece_percent": 53, "daylight_through_a_10_nm_film_percent": 37, "width_of_hyperbolic_range_eV": 0.0, "absorption_of_a_small_sphere_in_water_um2_per_um3": {"400 to 700 nm": 18, "700 to 1350 nm": 7.5}, "mean_interband_ε2_from_800_to_2500_nm": 24}, "ground_state": {"method": "r²SCAN", "program": "our DFT code", "energy_above_hull_meV_per_atom": 7, "magnetic_order_without_4f_moments": "none"}, "notes_on_the_results": {"notes": ["The free electrons' plasma energy is 1.68 eV (2.1 along a, 1.5 along b and 1.3 along c). The plasmon is given for light polarised along a, where the crystal conducts best. That polarisation's ε₁ first rises through zero at 1.92 eV, but with an ε₂ of 10 that is too damped to count as a plasmon. The lowest zero that is sharp, or has little loss, is the plasmon at 14.93 eV.", "For light polarised along a, the ε₂ of the transitions between bands is already over 1 at 0.3 eV, the lowest energy that is looked at, so no onset is given. A clear window, in which it stays under 1 just above the plasmon, is looked for only where the plasmon lies under 5 eV.", "At 633 nm, depending on the polarisation, it reflects 41% along a, 44% along b and 38% along c, a contrast of 6 points.", "The absorption of a small sphere of it in water has no strong, clear peak between 0.5 and 5 eV, but rises to 52 μm² per μm³ by 5 eV. The sphere's plasmon needs ε₁ near −3.5 and a small ε₂.", "From 0.59 eV to 1.91 eV, ε₁ is negative for one polarisation and positive for another, and that is the widest of several such stretches. But to count as hyperbolic it has to be larger in size than ε₂ in both, and no such range is 0.05 eV wide. Within that stretch it comes nearest at 0.83 eV, where ε is −12 + 25i along a, 0.66 + 28i along b and 9.2 + 18i along c.", "The remaining notes are on the crystal's structure and ground state.", "The crystal lies 7 meV per atom above another structure of this formula, one built by analogy with a form of Y₅Ni₂Te₂, in space group Pnma."]}, "run_times": {"this_property": ["Our DFT code, r²SCAN single point with independent-particle optics (18 atoms, 225 k-points, 316 bands, k·p interpolation between the k-points): 3.1 min on 16 vCPUs (AMD EPYC)."]}}